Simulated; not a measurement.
{"step": "SiHN(C(CH3)(NCH3))(CH3)* → SiN(C(CH3)(NCH3))(CH3)* + H*", "face": "δ-Ni₂Si(100)", "about": "Part of a network of reactions for the thermal atomic layer deposition of Ni2Si on itself. The slab was cut from the crystal at rev-vdW-DF2's lattice (a = 5.016, b = 3.715, c = 7.040 Å), and is 6.9 Å thick, with its lowest 44% of atoms held and Ni outermost. In rev-vdW-DF2 it had the lowest surface energy, by only 1 to 3%, of 57 endings of 9 low-index faces that aren't polar, each in its smallest cell, at chemical potentials midway between those of the film's equilibria with its two neighbouring solids. In rev-vdW-DF2's tests of this slab with Cl, CO and an adatom, a finer k-mesh than the energies' moved an energy of adsorption by up to 0.007 eV (0.5%), a wider cell (where the site was the same) by 0.009 eV (0.7%), and more held layers by 0.07 eV (5.0%), where the percentages are of those energies' mean size. The film is taken to be this form of the crystal, though it may grow in another, or be amorphous.", "method": "Plane-wave PAW DFT in our DFT code. rev-vdW-DF2 made the structures and vibrations, from starts that learned potentials proposed, and r²SCAN+rVV10, optB88-vdW and RPBE are single points on those structures. optB88-vdW is close kin to rev-vdW-DF2, so their agreement shows little, and RPBE has no dispersion, so it binds large fragments too weakly. A star marks what is adsorbed. Each fragment is alone in its cell on a clean face, where a film that grows is crowded and rough. Energies are electronic, with no zero-point energy unless they say so. The slab is Ni48Si24, with its lowest 32 atoms held, in a cell of 1.05 nm² by 25 Å, with a dipole correction. Its k-mesh is 2×2 shifted for structures and 3×3 for energies, which are extrapolated from a Gaussian smearing of 0.2 eV. Each energy had a search for lower electronic states. rev-vdW-DF2's also tested for a magnet, and the other methods have spin only where it found one. Wavenumbers are with the slab held still, so by the reduced mass the stretch of a bond to one of its atoms is too low, by up to about half where that atom is much the lighter. Reactants and products are each at their lowest found, and apart, from runs that aren't among those timed here. Atoms count as bonded within 1.22 times the sum of their covalent radii plus 0.1 Å, and hollows of different stacking aren't told apart.", "search": "The learned potential PET-MAD began 18 scans and 40 guesses with the bonds half made, and refined the lowest, which it also tried at 24 other places. Another learned potential climbed from 32 copies of the lowest tops. DFT tried 3 of the lowest paths, and a lower one may exist. Moves between sites and conformers are taken to be faster than the step. One calculator jumped between all these structures, which is the likely cause of any warning on its trajectory's energy.", "known_errors": ["Against 15 barriers of small molecules on Ru, Rh, Ir and NiAl, derived from measurements (three are those of functionals that match molecular beams, one of them RPBE), the mean absolute error was 0.41 eV (46% of the mean size) in rev-vdW-DF2, 0.50 (55%) in r²SCAN+rVV10, 0.35 (39%) in optB88-vdW and 0.16 (18%) in RPBE. On average rev-vdW-DF2 put the 7 from the gas 0.56 eV (77%) too low, the 5 splittings on the surface 0.29 eV (31%) too low and the 3 recombinations 0.28 eV (22%) too high. In rev-vdW-DF2, 29 differences between them of over 0.2 eV (0.87 on average) were 58% off, and 86% had the right sign. So rev-vdW-DF2 missed our pass mark (0.2 eV and 25%, with differences under 50% off and 85% right in sign). RPBE met it. Trends between faces are barely tested. No measured case had a halogen, a precursor or a large ligand, or was on Mo or a silicide.", "A random 162 steps were searched again on PET-MAD alone, about three times as hard and from another seed. In rev-vdW-DF2 its top was over 0.1 eV lower (about 14% of a typical barrier) in 24, and that much higher in 11. Only 10 of the lower ones were converged saddles that lead to the products, and those were at most 0.5 eV lower.", "As a test of the program alone, VASP made r²SCAN+rVV10 single points on the same structures for 1099 steps of smaller fragments without spin. Its barriers differed from our DFT code's by a mean 0.004 eV (0.6% of their mean size), and by at most 0.03."], "outcome": "The top is a saddle that was converged on DFT's forces, with a negative curvature along its mode. DFT relaxations from its two sides gave the structures before and after it. Those could stop at 0.05 eV/Å, so either may be a shelf and no true minimum.", "top_above_the_reactants_eV": {"rev-vdW-DF2": 0.12, "r²SCAN+rVV10": 0.33, "optB88-vdW": 0.04, "RPBE": -0.14, "range": "0.47 eV, 298% of their mean size (0.29 eV without RPBE)"}, "reaction_energy_eV": {"rev-vdW-DF2": 0.05, "r²SCAN+rVV10": 0.31, "optB88-vdW": -0.01, "RPBE": -0.26, "range": "0.57 eV, 362% of their mean size (0.32 eV without RPBE)", "signs": "differ, but only by RPBE's"}, "rates": {"about": "By transition-state theory, at kT/h over the highest in free energy of the top and the two sides, with no tunnelling, diffusion or count of equivalent paths. Where two fragments meet, a constant is per site, and is to be multiplied by both coverages. The adsorbate's atoms vibrate harmonically on a rigid slab, with imaginary modes and those under 50 cm⁻¹ raised to that, which understates the entropy of what is loosely bound.", "°C": [200, 300, 400], "forward": {"rev-vdW-DF2_zero_point_change_to_the_top_eV": -0.05, "rev-vdW-DF2_prefactor_over_the_top_at_300_°C_per_s": "2.3e+13", "log10_rate_constant_per_s": {"rev-vdW-DF2": [12.5, 12.7, 12.9], "r²SCAN+rVV10": [10.3, 10.9, 11.3], "optB88-vdW": [13.0, 13.1, 13.1], "RPBE": [13.0, 13.1, 13.1], "range": [2.7, 2.2, 1.8], "range_without_RPBE": [2.7, 2.2, 1.8]}}, "backward": {"rev-vdW-DF2_zero_point_change_to_the_top_eV": -0.02, "rev-vdW-DF2_prefactor_over_the_top_at_300_°C_per_s": "6.5e+12", "log10_rate_constant_per_s": {"rev-vdW-DF2": [12.3, 12.4, 12.5], "r²SCAN+rVV10": [12.8, 12.8, 12.9], "optB88-vdW": [12.1, 12.2, 12.3], "RPBE": [9.5, 10.1, 10.5], "range": [3.3, 2.7, 2.4], "range_without_RPBE": [0.7, 0.6, 0.6]}}}, "in_rev-vdW-DF2": {"apart": {"SiHN(C(CH3)(NCH3))(CH3)*": "N to 1 Ni; Si to 3 Ni and 1 Si; H to 1 Ni", "SiN(C(CH3)(NCH3))(CH3)*": "N to 1 Ni; Si to 4 Ni and 1 Si", "H*": "H to 2 Ni"}, "along_the_path": {"before": {"eV_against_the_top_on_the_structures_mesh": -0.06, "parting_Si16–H17_Å": 1.78, "bonded": "N to 1 Ni; Si to 3 Ni and 1 Si; H to 1 Ni"}, "top": {"eV_against_the_top_on_the_structures_mesh": 0.0, "parting_Si16–H17_Å": 2.64, "bonded": "N to 1 Ni; Si to 4 Ni and 1 Si; H to 1 Ni"}, "after": {"eV_against_the_top_on_the_structures_mesh": -0.06, "parting_Si16–H17_Å": 3.13, "bonded": "N to 1 Ni; Si to 4 Ni and 1 Si; H to 1 Ni and 1 Si"}}, "at_the_top": {"bonds_to_the_slab_Å": {"N5–Ni(s)": [1.94], "Si16–Ni(s)": [2.26, 2.32, 2.38, 2.61], "Si16–Si(s)": [2.41], "H17–Ni(s)": [1.49]}, "own_bonds_Å": {"C1–N5": 1.46, "N5–C6": 1.32, "C6–C7": 1.51, "C6–N11": 1.36, "N11–C12": 1.46, "N11–Si16": 1.78}, "bader_charge_e": 0.13, "bader_charges_e": {"C1": 0.33, "N5": -1.1, "C6": 1.02, "C7": 0.02, "N11": -1.43, "C12": 0.34, "Si16": 0.95}, "work_function_eV": {"clean": 4.95, "with_it": 3.48}, "d_band_centre_of_the_bonded_atoms_when_clean_eV": -1.48, "largest_move_of_a_slab_atom_Å": 0.82, "wavenumbers_cm-1": "176i 40 62 87 92 107 135 163 192 206 225 239 287 305 313 346 406 491 540 566 681 835 969 1007 1032 1075 1097 1114 1144 1186 1344 1359 1382 1405 1420 1431 1435 1447 1456 1461 1535 1840 2859 2921 2953 2974 2982 3006 3020 3029 3067", "structure_Å": "C1 0.00 0.00 2.47; H2 -0.29 -0.22 3.50; H3 -0.57 -0.67 1.81; H4 1.07 -0.25 2.33; N5 -0.26 1.39 2.09; C6 -0.23 2.32 3.02; C7 0.15 2.01 4.45; H8 1.01 1.33 4.48; H9 0.41 2.92 5.00; H10 -0.69 1.52 4.98; N11 -0.53 3.60 2.68; C12 -0.62 4.69 3.66; H13 -1.00 5.58 3.13; H14 -1.33 4.45 4.47; H15 0.36 4.94 4.08; Si16 -0.93 3.90 0.97; H17 -3.52 3.51 1.35; Ni(s) -0.44 1.77 0.19; Si(s) -0.78 3.92 -1.44; Ni(s) 1.24 3.63 -0.45; Ni(s) -1.18 5.88 -0.33; Ni(s) -3.00 4.15 0.10"}}, "notes": ["In RPBE the top lies below the reactants or the products, so the barrier is only the rise to the higher of those."], "doubts": ["Some of these results are doubtful; see the notes after them."], "notes_on_the_results": {"doubts": ["SiN(C(CH3)(NCH3))(CH3)* moves an atom of the slab by 0.8 Å, so it doesn't simply lie on the face as that was cut.", "The top moves an atom of the slab by 0.82 Å, so it doesn't simply lie on the face as that was cut."]}, "run_times": ["a search for a fragment's poses with the learned potential PET-MAD (89 atoms): 825 s on 16 vCPUs (Intel Xeon).", "a search for a step's saddles with the learned potential PET-MAD (89 atoms): 906 s on 16 vCPUs (AMD EPYC).", "rev-vdW-DF2 search for a saddle and its ends in our DFT code, with the learned potential PET-MAD choosing the steps, 2 runs (89 atoms): 544 to 1,131 s each on 16 vCPUs (AMD EPYC, Intel Xeon).", "rev-vdW-DF2 relaxation of a slab in our DFT code (72 atoms): 23 s on 16 vCPUs (AMD EPYC).", "rev-vdW-DF2 single point on a slab in our DFT code, with a search for lower electronic states, 3 runs (72 to 89 atoms): 17 to 359 s each on 16 vCPUs (AMD EPYC, Intel Xeon).", "r²SCAN+rVV10 single point on a slab in our DFT code, with a search for lower electronic states, 2 runs (72 to 89 atoms): 100 to 149 s each on 16 vCPUs (AMD EPYC).", "optB88-vdW single point on a slab in our DFT code, with a search for lower electronic states, 2 runs (72 to 89 atoms): 37 to 77 s each on 16 vCPUs (AMD EPYC, Intel Xeon).", "RPBE single point on a slab in our DFT code, with a search for lower electronic states, 2 runs (72 to 89 atoms): 30 to 70 s each on 16 vCPUs (AMD EPYC, Intel Xeon).", "searches for saddles and their ends with a learned potential, and not DFT (89 atoms): 9 s on one shared H100.", "rev-vdW-DF2 force constants of an adsorbate by finite differences in our DFT code, 3 runs (89 atoms): 425 to 1,193 s each on 16 vCPUs (AMD EPYC, Intel Xeon)."]}